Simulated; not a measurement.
{"formula": "NiIr", "space_group": "P4/nmm", "property": "altermagnetism and spin splitting", "method": {"name": "r²SCAN", "program": "dft", "known_error": "Its classing of a given order agreed with a second analysis for all 137 antiferromagnets in our tests, so it is as sure as the calculated order and structure."}, "notes": ["The values leave out spin–orbit coupling.", "The remaining notes are on the crystal's structure and ground state.", "r²SCAN can give a metal moments that are too large, or that the real one lacks, and can choose the wrong order."], "values": {"is_altermagnet": false, "largest_spin_moment_within_a_sphere_μB": 0.77}, "structure": {"origin_choice": 2, "cell": {"a": 2.674, "c": 7.014}, "sites": [["Ni", "2c", 0.25, 0.25, 0.1142], ["Ir", "2c", 0.25, 0.25, 0.6346]], "relaxed_in": "r²SCAN", "starting_structure": "a calculated one from the Alexandria database"}, "ground_state": {"method": "r²SCAN", "program": "dft", "energy_above_hull_meV_per_atom": 70, "magnetic_order": "antiferromagnetic"}, "notes_on_the_results": {"notes": ["In the calculated order, spins are parallel out to 5.35 Å, and opposed in all of the Ni–Ni pairs at 5.73 Å and in none at 5.89 Å. The real crystal's pattern can be another.", "It isn't an altermagnet, since a translation takes one spin's atoms to the other's, which makes the two spins' bands the same at every k-point. None of the orders that were searched is one.", "The remaining notes are on the crystal's structure and ground state.", "The crystal lies 70 meV per atom above another structure of this formula, one from Alexandria in space group I4_1/amd."]}}